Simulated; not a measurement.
{"formula": "Cu6AlSn", "space_group": "P-6m2", "property": "Bader charges", "method": {"name": "r²SCAN, with Bader's analysis of the density", "program": "our DFT code", "known_error": "In our tests on over 100 crystals, our DFT code's and VASP's mean charges of an element differed by 0.01 e in the median, and by about 0.3 e at most, in perchlorates, where our DFT code's match a calculation with all the electrons."}, "notes": ["A Bader charge is not an oxidation state: in a salt it's usually smaller, and in an alloy it also counts how the atoms share the space.", "Our own script averages the atoms' charges, and gives any maximum of the density on a bond between two like atoms of a non-metal or metalloid to those atoms.", "Electrons between the atoms, as in an electride, count as an atom's unless the density has a maximum there.", "The values leave out spin–orbit coupling.", "The remaining notes are on the crystal's structure and ground state.", "r²SCAN puts grey tin, the reference for Sn, about 0.1 eV per atom too far below white tin, the metal (against the real difference in Mehl et al., arXiv:2010.07168). So a metal's formation energy can be about 0.1 eV too high for each Sn atom, as our fit to measured intermetallics also finds, with a wide scatter. That changes its energy above the hull only where elemental Sn is a competing phase."], "values": {"mean_charges_e": {"Cu": -0.27, "Al": 1.32, "Sn": 0.3}, "mean_basin_volumes_Å3": {"Cu": 13.1, "Al": 9.1, "Sn": 16.8}}, "structure": {"cell": {"a": 5.338, "c": 4.235}, "sites": [["Cu", "3j", 0.5096, 0.4904, 0], ["Cu", "3k", 0.833, 0.167, 0.5], ["Al", "1a", 0, 0, 0], ["Sn", "1d", "1/3", "2/3", 0.5]], "relaxed_in": "r²SCAN", "starting_structure": "a calculated one from the Alexandria database"}, "ground_state": {"method": "r²SCAN", "program": "our DFT code", "energy_above_hull_meV_per_atom": 45, "magnetic_order": "none"}, "notes_on_the_results": {"notes": ["The remaining notes are on the crystal's structure and ground state.", "The crystal's relaxation began in space group Amm2 with 8 atoms in the primitive cell, and ended within 0.03 Å of the higher symmetry of space group P-6m2."]}, "run_times": {"this_property": ["Our DFT code, r²SCAN single point with Bader charges (8 atoms, 864 k-points): 78 s on 4 vCPUs (Intel Xeon)."]}}